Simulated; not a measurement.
{"formula": "Sr2YPt4Zn3", "space_group": "P-4m2", "property": "Bader charges", "method": {"name": "r²SCAN, with Bader's analysis of the density", "program": "our DFT code", "known_error": "In our tests on over 100 crystals, our DFT code's and VASP's mean charges of an element differed by 0.01 e in the median, and by about 0.3 e at most, in perchlorates, where our DFT code's match a calculation with all the electrons."}, "notes": ["Sites are numbered by element in the order of the structure's list, and are given only where an element's atoms differ by 0.05 e or more.", "A Bader charge is not an oxidation state: in a salt it's usually smaller, and in an alloy it also counts how the atoms share the space.", "Our own script averages the atoms' charges, and gives any maximum of the density on a bond between two like atoms of a non-metal or metalloid to those atoms.", "Electrons between the atoms, as in an electride, count as an atom's unless the density has a maximum there.", "The values leave out spin–orbit coupling."], "values": {"mean_charges_e": {"Sr": 1.42, "Y": 1.65, "Pt": -1.26, "Zn": 0.18}, "charges_of_unlike_sites_e": {"Pt1": -0.86, "Pt2": -0.87, "Pt3": -1.65, "Zn1": -0.02, "Zn2": 0.28}, "mean_basin_volumes_Å3": {"Sr": 18.4, "Y": 15.6, "Pt": 27.7, "Zn": 15.6}}, "structure": {"cell": {"a": 4.293, "c": 11.398}, "sites": [["Sr", "2g", 0, 0.5, 0.2771], ["Y", "1a", 0, 0, 0], ["Pt", "1c", 0.5, 0.5, 0.5], ["Pt", "1d", 0, 0, 0.5], ["Pt", "2g", 0, 0.5, 0.8461], ["Zn", "1b", 0.5, 0.5, 0], ["Zn", "2g", 0, 0.5, 0.6208]], "relaxed_in": "r²SCAN", "starting_structure": "a calculated one from the Alexandria database"}, "ground_state": {"method": "r²SCAN", "program": "our DFT code", "energy_above_hull_meV_per_atom": 74, "magnetic_order": "none"}, "run_times": {"this_property": ["Our DFT code, r²SCAN single point with Bader charges (10 atoms, 384 k-points): 42 s on 4 vCPUs (AMD EPYC)."]}}